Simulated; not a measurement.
{"conductor": "Rh (fcc)", "grain_boundary": "asymmetric 35.4° boundary (1 -4 1)/(-11 -4 5) (Σ27)", "guest": "O", "series": ["One O atom in each repeat of the asymmetric 35.4° boundary (1 -4 1)/(-11 -4 5) (Σ27) of Rh (fcc)"], "method_of_the_energies": "Plane-wave PAW DFT in our DFT code, at 0 K, without vibrations or spin–orbit coupling. The periodic cell has 224 atoms, and two boundaries about 17 Å apart, which an inversion makes alike. r²SCAN relaxed its atoms (to 0.015 eV/Å, on a coarser mesh, and without the program's test for saddles) and its third vector. The energies are single points on a mesh of 22 k-points in the whole zone, in a single layer along the normal, with a Gaussian smearing of 0.15 eV extrapolated to none, and with the search for lower electronic states on. Those in PBEsol and RPBE are on r²SCAN's structures, scaled evenly to each method's own bulk volume. The plane waves fade out smoothly around 540 eV in r²SCAN, 510 eV in PBEsol and 510 eV in RPBE. The segregation energy is the cost of moving the guest to the boundary from the perfect crystal, so a negative one favours the boundary. In the perfect crystal the guest has the lowest of 3 forms that r²SCAN relaxed, in holes that a learned potential proposed or in an atom's place. That cell is fixed, and has 144 sites and 72 k-points. Any of the host's atoms that are gained or lost count at the bulk's energy. The clean boundary has the same cutoffs and k-points.", "method_of_the_resistance": "Landauer transmission at zero bias between two semi-infinite perfect crystals, from plane-wave PAW DFT in our DFT code, in r²SCAN, PBEsol and LAK (the meta-GGA of Lebeda, Aschebrock and Kümmel), all on one structure. The junction's potential comes from a slab of 313 atoms, with about 15 Å or more of each crystal, k-points that span 38 Å or more, a Gaussian smearing of 0.1 eV and no search for lower electronic states. Each crystal's potential comes from a bulk run of its own. The plane waves fade out smoothly around 540 eV in r²SCAN, 510 eV in PBEsol and 570 eV in LAK. The conductance per area, G, is averaged over the electrons' energies at 300 K, with the atoms at rest, and is summed over 50 inequivalent k-points in r²SCAN, on a fixed mesh of 12×8. With G₁ and G₂ the perfect crystals' ballistic conductances, the specific resistance is 1/G − (1/G₁ + 1/G₂)/2, a formula that takes the arriving electrons' directions to be randomised. 1 fΩ m² is 10⁻¹⁵ Ω m². The junction is one boundary of the periodic cell, cut midway to the next on each side, and not relaxed again. The program's second, refined self-consistent run was left out.", "structure_found_by": "The clean boundary is the lowest that r²SCAN relaxed after a search on learned potentials. The learned potential PET-MAD relaxed one O atom in each of 166 of the boundary's holes, which gave 146 unlike sites that lie within 4 Å of its plane and beside a disturbed atom. This series takes that potential's three lowest, and others spread evenly over its ranks. This one was number 18 from the lowest, and r²SCAN relaxed it, with no annealing. The guests repeat with the cell.", "tests": "For three lone O and C atoms at such boundaries in Ru and Cu, finer meshes at the boundary changed the segregation energy by at most 0.025 eV (2.5%). A finer sum over k-points, with 15 Å of each crystal in place of 11, changed the added resistance by at most 3% of itself. Thicker grains weren't tested with a guest. Without one, grains about 1.7 times as thick changed the resistance by 7% in MoSi2, by 4% in Cu and by under 2% in seven other conductors. On 15 ordered grain boundaries in 11 conductors, 25 Å of each crystal in the slab changed the resistance by at most 0.5%. As a second code, SIESTA with TBtrans repeated 21 of our smaller general boundaries and faults in PBEsol, on the same structures and by the same formula. Of those, 9 had guests, and all were drawn at random. Our DFT code's whole resistance differed from SIESTA's by a median 0.9%, and by at most 19%.", "lab_check": "We found no usable measurement of what a known amount of an impurity adds to a boundary's resistance. On elemental metals' clean boundaries this method missed its lab check, as in earlier studies, since real polycrystals resisted up to several times as much. These energies haven't been compared with measurements.", "geometry": {"chosen": "At random, from the boundaries with unlike planes on the two sides that fit a small periodic cell, are turned by over 15° and lie over 10° from a symmetric one, leaving out those near Σ3 to Σ11. It stands for a general boundary, but isn't a draw from a real film's.", "lower grain": {"plane": "(1 -4 1)", "along_x": "[1 0 -1]"}, "upper grain": {"plane": "(-11 -4 5)", "along_x": "[1 -4 -1]"}, "disorientation_deg": 35.4, "that_smallest_equivalent_rotation's_axis_from_the_boundary's_normal_deg": 18, "sigma": 27, "largest_strain_of_either_grain_in_the_plane_percent": 0.0, "r²SCAN_lattice_constants_A": [3.801, 3.801, 3.801]}, "guests_per_nm2": 1.09, "segregation_energy_eV": {"r²SCAN": -1.45, "PBEsol": -1.64, "RPBE": -1.37}, "resistance": {"r²SCAN": {"specific_resistance_fOhm_m2": 0.461, "conductance_per_fOhm_m2": 1.129, "perfect_crystal's_ballistic_conductance_per_fOhm_m2": {"lower grain": 2.36, "upper grain": 2.35}, "percent_of_channels_reflected": {"lower grain": 52.2, "upper grain": 51.8}, "percent_that_must_reflect_for_want_of_a_channel_at_the_same_wavevector_of_this_cell": {"lower grain": 5.0, "upper grain": 4.0}, "change_in_the_resistance_on_every_other_k_point_percent": 0.8}, "PBEsol": {"specific_resistance_fOhm_m2": 0.467, "conductance_per_fOhm_m2": 1.117, "perfect_crystal's_ballistic_conductance_per_fOhm_m2": {"lower grain": 2.35, "upper grain": 2.33}, "percent_of_channels_reflected": {"lower grain": 52.4, "upper grain": 52.0}, "percent_that_must_reflect_for_want_of_a_channel_at_the_same_wavevector_of_this_cell": {"lower grain": 5.0, "upper grain": 4.0}, "change_in_the_resistance_on_every_other_k_point_percent": 0.8}, "LAK": {"specific_resistance_fOhm_m2": 0.452, "conductance_per_fOhm_m2": 1.146, "perfect_crystal's_ballistic_conductance_per_fOhm_m2": {"lower grain": 2.39, "upper grain": 2.37}, "percent_of_channels_reflected": {"lower grain": 52.0, "upper grain": 51.6}, "percent_that_must_reflect_for_want_of_a_channel_at_the_same_wavevector_of_this_cell": {"lower grain": 6.0, "upper grain": 5.0}, "change_in_the_resistance_on_every_other_k_point_percent": 0.6}}, "its_range_across_methods_as_percent_of_their_mean": 3.4, "resistivity_that_one_such_boundary_across_a_line_every_10_nm_would_add_uOhm_cm": {"r²SCAN": 4.61, "PBEsol": 4.67, "LAK": 4.52}, "the_clean_boundary": {"r²SCAN_energy_J_m2": 1.65, "specific_resistance_fOhm_m2": {"r²SCAN": 0.445, "PBEsol": 0.456, "LAK": 0.432}}, "added_resistance": {"fOhm_m2": {"r²SCAN": 0.016, "PBEsol": 0.012, "LAK": 0.019}, "as_percent_of_the_clean": {"r²SCAN": 3.5, "PBEsol": 2.6, "LAK": 4.5}, "agreement": "Every method has the resistance rise.", "fOhm_m2_on_every_other_k_point": {"r²SCAN": 0.016, "PBEsol": 0.013, "LAK": 0.02}}, "the_boundary": {"about": "In r²SCAN, against the perfect crystal with as many atoms. An atom is disturbed if its dozen or so nearest neighbours lie, as a root mean square, over 0.27 Å from their places on either side. Those counts, the distances and the holes are of the host's atoms alone. A guest's neighbours reach to 1.25 times its shortest bond to another element, allowing for the atoms' sizes.", "guests": [{"height_over_the_boundary's_plane_A": 0.8, "neighbours_A": [["Rh", 2.01], ["Rh", 2.04], ["Rh", 2.11], ["Rh", 2.2], ["Rh", 2.44], ["Rh", 2.5]], "Voronoi_volume_A3": 11.0, "Bader_charge_e": -0.9}], "the_guest_in_the_bulk": {"sort": "an added atom", "neighbours_A": [["Rh", 1.91], ["Rh", 1.91], ["Rh", 1.91], ["Rh", 1.91]], "Voronoi_volume_A3": 10.2, "Bader_charge_e": -0.87}, "farthest_that_a_host_atom_moved_A": 0.17, "with_the_guests": {"repeat's_area_A2": 91.9, "excess_volume_A3_per_A2": 0.41, "disturbed_atoms_per_nm2": 40.3, "thickness_of_their_layer_A": 6.5, "change_in_pairs_within_3.24_A_per_nm2": {"Rh–Rh": -25.0}, "shortest_distances_A": {"Rh–Rh": {"here": 2.45, "in_the_bulk": 2.69}}, "roomiest_hole's_distance_to_its_atoms_A": {"here": 2.18, "in_the_bulk": 1.9}}, "clean": {"repeat's_area_A2": 91.9, "excess_volume_A3_per_A2": 0.34, "disturbed_atoms_per_nm2": 39.2, "thickness_of_their_layer_A": 6.5, "change_in_pairs_within_3.24_A_per_nm2": {"Rh–Rh": -22.8}, "shortest_distances_A": {"Rh–Rh": {"here": 2.44, "in_the_bulk": 2.69}}, "roomiest_hole's_distance_to_its_atoms_A": {"here": 2.11, "in_the_bulk": 1.9}}}, "structure": {"repeat_in_the_plane_A": [[8.0623, 0.0, 0.0], [2.6874, 11.4019, 0.0]], "lower_crystal": {"fills_the_heights_below_A": -0.224, "vectors_A": [[-2.6874, 0.0, 0.0], [0.0, -11.4019, 0.0], [1.3437, -4.4341, 0.4479]], "atoms_A": [["Rh", 1.344, 5.701, 0.0]]}, "atoms_between_A": [["Rh", 4.029, 5.691, -0.022], ["Rh", 1.344, 5.701, 0.0], ["Rh", 6.721, 5.711, 0.022], ["Rh", 8.065, 1.27, 0.459], ["Rh", 5.371, 1.268, 0.461], ["Rh", 2.686, 1.285, 0.496], ["Rh", 6.713, 8.228, 0.851], ["Rh", 4.026, 8.222, 0.859], ["Rh", 9.402, 8.23, 0.874], ["Rh", 8.081, 3.797, 1.361], ["Rh", 2.69, 3.813, 1.372], ["Rh", 5.376, 3.808, 1.384], ["Rh", 6.72, 10.761, 1.767], ["Rh", 9.394, 10.774, 1.776], ["Rh", 4.031, 10.769, 1.78], ["Rh", 2.693, 6.325, 2.223], ["Rh", 5.367, 6.331, 2.229], ["Rh", 8.068, 6.327, 2.238], ["Rh", 6.715, 1.916, 2.704], ["Rh", 4.032, 1.903, 2.737], ["Rh", 1.353, 1.921, 2.74], ["Rh", 5.375, 8.845, 3.082], ["Rh", 8.036, 8.846, 3.083], ["Rh", 2.678, 8.846, 3.096], ["Rh", 6.75, 4.41, 3.583], ["Rh", 4.008, 4.423, 3.622], ["Rh", 1.372, 4.446, 3.63], ["Rh", 8.037, -0.011, 3.998], ["Rh", 2.705, 0.001, 4.009], ["Rh", 5.359, 0.015, 4.017], ["Rh", 6.735, 6.961, 4.446], ["Rh", 3.978, 6.958, 4.477], ["Rh", 9.429, 6.952, 4.506], ["Rh", 8.043, 2.544, 4.983], ["Rh", 5.387, 2.558, 5.007], ["Rh", 2.703, 2.569, 5.057], ["Rh", 9.349, 9.49, 5.241], ["Rh", 4.04, 9.495, 5.266], ["Rh", 6.686, 9.502, 5.336], ["Rh", 5.4, 5.098, 5.692], ["Rh", 8.102, 5.074, 5.832], ["Rh", 2.681, 5.117, 6.014], ["Rh", 1.344, 0.638, 6.119], ["Rh", 6.711, 0.624, 6.259], ["Rh", 4.053, 0.675, 6.352], ["Rh", 5.307, 7.657, 6.598], ["Rh", 8.089, 7.565, 6.621], ["Rh", 2.586, 9.894, 7.284], ["Rh", 1.127, 2.984, 7.331], ["Rh", 4.024, 3.094, 7.365], ["Rh", 8.042, 10.185, 7.543], ["Rh", 5.442, 10.125, 7.623], ["Rh", 2.557, 7.319, 7.704], ["Rh", 6.647, 4.162, 7.721], ["Rh", 4.564, 5.654, 7.98], ["Rh", 6.872, 1.806, 8.465], ["O", 7.818, 8.212, 8.5], ["Rh", 1.013, 0.416, 8.549], ["Rh", 2.351, 4.783, 8.766], ["Rh", 8.197, 6.165, 8.862], ["Rh", 5.92, 7.783, 9.11], ["Rh", 4.563, 0.809, 9.189], ["Rh", 3.721, 9.19, 9.367], ["Rh", 9.564, 10.763, 9.501], ["Rh", 2.458, 2.298, 9.614], ["Rh", 8.225, 3.73, 9.779], ["Rh", 5.971, 5.187, 10.023], ["Rh", 3.721, 6.715, 10.155], ["Rh", 9.534, 8.14, 10.233], ["Rh", 7.309, 9.734, 10.423], ["Rh", 5.111, 11.153, 10.566], ["Rh", 8.2, 1.251, 10.781], ["Rh", 5.92, 2.672, 10.805], ["Rh", 3.748, 4.169, 10.999], ["Rh", 1.466, 5.614, 11.149], ["Rh", 7.314, 7.136, 11.325], ["Rh", 5.088, 8.61, 11.522], ["Rh", 2.836, 10.08, 11.661], ["Rh", 5.96, 0.188, 11.782], ["Rh", 3.743, 1.635, 11.871], ["Rh", 1.5, 3.113, 12.048], ["Rh", 7.308, 4.579, 12.206], ["Rh", 5.075, 6.072, 12.368], ["Rh", 2.808, 7.542, 12.501], ["Rh", 8.65, 9.023, 12.646], ["Rh", 6.428, 10.514, 12.802], ["Rh", 1.497, 0.588, 12.952], ["Rh", 7.3, 2.072, 13.117], ["Rh", 5.07, 3.54, 13.234], ["Rh", 2.832, 5.015, 13.391], ["Rh", 8.652, 6.481, 13.547], ["Rh", 6.429, 7.966, 13.717], ["Rh", 4.183, 9.448, 13.866], ["Rh", 9.996, 10.927, 14.001], ["Rh", 5.073, 1.013, 14.155], ["Rh", 2.841, 2.482, 14.285], ["Rh", 8.664, 3.958, 14.448], ["Rh", 6.418, 5.434, 14.596], ["Rh", 4.169, 6.922, 14.745], ["Rh", 9.989, 8.391, 14.891], ["Rh", 7.77, 9.873, 15.057], ["Rh", 5.529, 11.345, 15.181], ["Rh", 0.593, 1.427, 15.326], ["Rh", 6.416, 2.909, 15.502], ["Rh", 4.178, 4.384, 15.635], ["Rh", 1.941, 5.858, 15.779], ["Rh", 7.762, 7.334, 15.95], ["Rh", 5.524, 8.812, 16.088], ["Rh", 3.276, 10.294, 16.231], ["Rh", 6.421, 0.376, 16.398], ["Rh", 4.176, 1.849, 16.536], ["Rh", 1.941, 3.321, 16.675], ["Rh", 7.768, 4.803, 16.837], ["Rh", 5.522, 6.282, 16.985]], "upper_crystal": {"fills_the_heights_above_A": 17.059, "vectors_A": [[8.0623, 0.0, 0.0], [2.6874, 11.4019, 0.0], [-2.2395, 1.478, 0.1493]], "atoms_A": [["Rh", 5.522, 6.282, 16.985]]}}, "run_times": ["relaxations of the guest in the boundary's holes, on the learned potential PET-MAD (224 atoms): 872 s on 32 vCPUs (AMD EPYC).", "r²SCAN relaxation of the boundary with its guest, in our DFT code (224 atoms): 570 s on 32 vCPUs (Intel Xeon).", "r²SCAN single points of the grains' perfect crystals, in our DFT code (1 atoms): 13 s on 16 vCPUs (AMD EPYC 9755).", "r²SCAN relaxation of the clean boundary, in our DFT code (222 atoms): 232 s on 32 vCPUs (Intel Xeon).", "relaxations of the guest in the perfect crystal's holes, on the learned potential PET-MAD (145 atoms): 76 s on 32 vCPUs (AMD EPYC).", "r²SCAN relaxation of the guest in the perfect crystal, in our DFT code, 3 runs (144 to 145 atoms): 12 to 27 s each on one H200.", "r²SCAN single point of the perfect supercell, in our DFT code, 2 runs (144 atoms): 12 to 71 s each on one H200.", "r²SCAN single point of the guest in the perfect crystal, in our DFT code (145 atoms): 108 s on one H200.", "PBEsol relaxation of the bulk, in our DFT code (1 atoms): 6 s on 16 vCPUs (AMD EPYC).", "PBEsol single point of the guest in the perfect crystal, in our DFT code (145 atoms): 65 s on one H200.", "PBEsol single point of the perfect supercell, in our DFT code (144 atoms): 40 s on one H200.", "RPBE relaxation of the bulk, in our DFT code (1 atoms): 6 s on 16 vCPUs (AMD EPYC).", "RPBE single point of the guest in the perfect crystal, in our DFT code (145 atoms): 72 s on one H200.", "RPBE single point of the perfect supercell, in our DFT code (144 atoms): 49 s on one H200.", "r²SCAN single point of the bicrystal with its guests, in our DFT code (224 atoms): 115 s on one H100.", "r²SCAN single points of the grains' perfect crystals, in our DFT code (1 atoms): 19 s on one H100.", "PBEsol single point of the bicrystal with its guests, in our DFT code (224 atoms): 53 s on one H100.", "PBEsol single points of the grains' perfect crystals, in our DFT code (1 atoms): 16 s on one H100.", "RPBE single point of the bicrystal with its guests, in our DFT code (224 atoms): 60 s on one H100.", "RPBE single points of the grains' perfect crystals, in our DFT code (1 atoms): 16 s on one H100.", "r²SCAN single point of the bicrystal, in our DFT code (222 atoms): 110 s on one H100.", "PBEsol single point of the bicrystal, in our DFT code (222 atoms): 60 s on one H100.", "RPBE single point of the bicrystal, in our DFT code (222 atoms): 52 s on one H100.", "r²SCAN transmission in our DFT code, 2 runs (312 to 313 atoms): 289 to 294 s each on one H100.", "PBEsol transmission in our DFT code, 2 runs (312 to 313 atoms): 257 to 261 s each on one H100.", "LAK transmission in our DFT code, 2 runs (312 to 313 atoms): 306 to 326 s each on one H100.", "r²SCAN relaxation of the boundary with its guests taken out again, in our DFT code (222 atoms): 16 s on one H100."]}